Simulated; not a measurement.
{"formula": "Ba2AuN2", "space_group": "C2/c", "property": "relaxed structure and formation energy", "method": {"name": "r²SCAN", "program": "our DFT code", "known_error": "On compounds other than oxides and halides in our tests, it missed measured formation enthalpies by 0.06 eV per atom and volumes by 1.6% on average. Its competing phases and elements may have used any of our builds. Put on one zero, their energies agreed within 0.13 meV per atom in nine of ten, but about one magnetic run in fifty ended in another state."}, "notes": ["A learned potential took the relaxation's first steps, and DFT finished it. No distortion of lower symmetry was looked for, except any that an order of spins or orbitals brings, so the crystal may be unstable against one.", "The values with spin–orbit coupling rest on a further run, with no atom moved and the spins started along c. All the others leave it out. In our tests on six compounds, our DFT code and VASP differed by 0.01 eV per atom on average in the coupling's effect on the formation energy.", "The hull is built from a list of measured and predicted phases of these elements, in the same method. Most of those were relaxed by a learned potential and then loosely by DFT, which in a few left the potential's cell as it was.", "In our tests the cohesive energies of 22 transition metals missed by 0.4 eV per atom on average, and a compound carries its elements' errors in proportion.", "The states at the Fermi level are averaged over about 0.1 eV.", "The formation energy is relative to bcc Ba, fcc Au and N₂ molecules.", "Our list of phases has no other structure of this formula, so none was compared.", "r²SCAN can give a metal moments that are too large, or that the real one lacks, and can choose the wrong order."], "caution": "Some of these results are doubtful; see the notes after them.", "values": {"formation_energy_eV_per_atom": -0.69, "energy_above_hull_meV_per_atom": 34, "cohesive_energy_eV_per_atom": 4.1, "band_gap_eV": 0.0, "states_at_fermi_level_per_eV_per_atom": 0.46, "unenhanced_sommerfeld_coefficient_mJ_per_K2_per_mol_of_atoms": 1.09, "density_g_per_cm3": 6.66, "volume_Å3_per_atom": 24.9, "magnetic_order": "ferromagnetic", "kind_of_order_is_decided_in_this_method": false, "net_moment_μB_per_formula_unit": 0.32, "formation_energy_with_spin_orbit_eV_per_atom": -0.67, "band_gap_with_spin_orbit_eV": 0.0, "states_at_fermi_level_with_spin_orbit_per_eV_per_atom": 0.49, "dimensions_of_bonding": 3, "is_polar": false, "nearest_neighbours_Å": {"N–N": 1.27, "Ba–N": 2.61, "Ba–Au": 3.36}, "neighbours": {"Ba": "5 N at 2.61 to 2.93 Å and 3 Au (1 at 3.36, 1 at 3.39 and 1 at 3.42 Å)", "Au": "6 Ba (2 at 3.36, 2 at 3.39 and 2 at 3.42 Å) [octahedron, angles 73 to 107°]", "N": "1 N at 1.27 Å and 5 Ba at 2.61 to 2.93 Å"}, "shortest_distances_of_other_pairs_Å": {"Ba–Ba": 3.95}, "lowest_mixture_of_other_formulas": [{"formula": "BaN2", "space_group": "C2/c", "share_of_atoms": 0.6, "formation_energy_eV_per_atom": -0.68, "structure_is_from": "the Materials Project"}, {"formula": "BaAu", "space_group": "Pnma", "share_of_atoms": 0.4, "formation_energy_eV_per_atom": -0.789, "structure_is_from": "the Materials Project"}], "energy_above_that_mixture_meV_per_atom": 34}, "structure": {"cell": {"a": 15.735, "b": 4.388, "c": 7.364, "beta": 101.54}, "sites": [["Ba", "8f", 0.1474, 0.1892, 0.145], ["Au", "4e", 0, 0.6782, 0.25], ["N", "8f", 0.2274, 0.3578, 0.5234]], "relaxed_in": "r²SCAN", "before_relaxation": {"source": "a guess, made by putting other elements into another crystal's structure, and relaxing or resizing it with learned potentials", "space_group": "C2/c", "cell": {"a": 15.48, "b": 4.425, "c": 7.292, "beta": 101.14}, "sites": [["Ba", "8f", 0.145, 0.2011, 0.1446], ["Au", "4e", 0, 0.7027, 0.25], ["N", "8f", 0.2264, 0.3538, 0.5229]]}}, "notes_on_the_results": {"notes": ["Through its 5 N, Ba shares faces with 2 Ba, edges with 5 Ba, and corners with 4 Ba (Ba–N–Ba 105 to 112°). That count leaves out Au.", "The magnetic order is undecided, since a rougher run with opposed spins, which are slight within the atomic spheres, ended near or below parallel spins and wasn't followed up.", "In its magnetic order, a distortion strains the crystal by up to 0.6% and shifts atoms by up to 0.07 Å, which is averaged out in the structure that is given. Before that averaging, 3/4 of N has 1 N at 1.27 Å and 1/4 has 1 N at 1.25 Å."]}, "run_times": {"relaxation_and_ground_state": ["The learned potential PET-MAD, first guess at the structure, which DFT may not use (10 atoms): 14 s on 4 vCPUs (Intel Xeon).", "Our DFT code, r²SCAN single point, 2 runs (10 atoms): 14 s (128 k-points, light settings) and 17 s (48 k-points, spin-polarised) on 4 vCPUs (AMD EPYC).", "Our DFT code, r²SCAN single point, 11 runs: from 9 s (10 atoms, 128 k-points, spin-polarised, light settings) to 81 s (20 atoms, 64 k-points, spin-polarised, light settings) on 16 vCPUs (AMD EPYC), summing to 5.7 min.", "Our DFT code, r²SCAN relaxation, 5 runs: from 14 s (10 atoms, 160 k-points, 5 steps) to 4.9 min (20 atoms, 216 k-points, spin-polarised, 5 steps) on 16 vCPUs (AMD EPYC), summing to 9.9 min.", "Our DFT code, r²SCAN single point with band energies (20 atoms, 216 k-points, bands at 258 k-points, spin-polarised): 3.8 min on 16 vCPUs (AMD EPYC).", "Our DFT code, r²SCAN single point with density of states (20 atoms, 48 k-points, 384-point k-mesh for the density of states, spin-polarised): 93 s on 16 vCPUs (AMD EPYC).", "Our DFT code, r²SCAN+SOC single point with density of states (20 atoms, 48 k-points, 384-point k-mesh for the density of states): 50 min on 16 vCPUs (AMD EPYC).", "Together these used 19 vCPU-hours."]}}